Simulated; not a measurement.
{"formula": "C5H8N2O5", "space_group": "P-1", "property": "band gap under pressure", "method": {"name": "r²SCAN+rVV10, from cells of slightly less and more volume with the shape and atoms relaxed, at 0 K", "program": "dft", "known_error": "In our tests of r²SCAN on nine mostly stiff crystals without moments, the gap's dE/d ln V was on average 1.0 eV from the measured one and its dE/dP 7 meV per GPa, though a soft crystal's error per GPa can be many times that."}, "notes": ["Its molecules, chains or layers are only weakly bound to one another, so the modulus, and any slope per GPa, is rough.", "The remaining notes are on the crystal's structure and ground state.", "In a crystal of molecules, the gap in r²SCAN+rVV10 was typically 35 to 45% narrower than by G₀W₀ in our tests."], "caution": "Some of these results are doubtful; see the notes after them.", "values": {"gap_slope_with_pressure_meV_per_GPa": -51.2, "gap_slope_with_log_volume_eV": 0.93, "least_direct_gap_slope_with_log_volume_eV": 0.69, "hydrostatic_bulk_modulus_GPa": 18.2}, "structure": {"cell": {"a": 6.292, "b": 7.448, "c": 7.753, "alpha": 72.41, "beta": 80.93, "gamma": 76.26}, "sites": [["C", "2i", 0.0631, 0.3199, 0.344], ["C", "2i", 0.1736, 0.6779, 0.586], ["C", "2i", 0.3042, 0.3477, 0.7957], ["C", "2i", 0.3049, 0.7985, 0.8969], ["C", "2i", 0.3233, 0.5575, 0.7366], ["H", "2i", 0.1397, 0.7804, 0.1471], ["H", "2i", 0.2046, 0.823, 0.5373], ["H", "2i", 0.2097, 0.6118, 0.4739], ["H", "2i", 0.2146, 0.5396, 1.0128], ["H", "2i", 0.2409, 0.9918, 0.0428], ["H", "2i", 0.341, 0.1526, 0.313], ["H", "2i", 0.3622, 0.1234, 0.7092], ["H", "2i", 0.4933, 0.5626, 0.6801], ["O", "2i", 0.1337, 0.4678, 0.2724], ["O", "2i", 0.1856, 0.1466, 0.3644], ["O", "2i", 0.2474, 0.2651, 0.9519], ["O", "2i", 0.3586, 0.2675, 0.6614], ["O", "2i", 0.3971, 0.9027, 0.7584], ["N", "2i", 0.2381, 0.854, 0.0496], ["N", "2i", 0.2732, 0.6272, 0.896]], "relaxed_in": "r²SCAN+rVV10", "starting_structure": "a measured one from the Crystallography Open Database"}, "ground_state": {"method": "r²SCAN+rVV10", "program": "dft", "energy_above_hull_meV_per_atom": 107, "band_gap_eV": 4.77, "magnetic_order": "none"}, "notes_on_the_results": {"notes": ["With 2% less and more volume (steps of 0.02 in ln V), and the shape and atoms relaxed, the pressure changes by +0.39 and −0.33 GPa, which is a bulk modulus of 18.2 GPa. Each 1% of volume changes a by 0.33%, b by 0.09% and c by 0.62%, and the angles too.", "The r²SCAN+rVV10 gap changes by −19 meV when squeezed and by +18 meV when stretched, so dE/d ln V is 0.93 eV and dE/dP is −51.2 meV per GPa.", "The least direct gap changes by −13 meV when squeezed and by +14 meV when stretched, so its dE/d ln V is 0.69 eV and its dE/dP is −38.1 meV per GPa.", "A slope of under 1 eV in the volume is within the method's error, so even its sign is unsure.", "The remaining notes are on the crystal's structure and ground state.", "Its volume ends 6% smaller than in the measured structure from which it began. The calculation leaves out thermal and zero-point expansion."]}, "run_times": {"this_property": ["r²SCAN+rVV10 relaxation in a fixed cell, 11 runs (40 atoms, 140 k-points): from 37 s (1 step) to 2.2 min (9 steps) on 16 vCPUs, summing to 14 min.", "r²SCAN+rVV10 single point with band energies, 3 runs (40 atoms, 36 k-points): from 14 s to 20 s (both of those: bands at 73 k-points) on 16 vCPUs (Intel Xeon), summing to 50 s.", "Together these used 3.9 vCPU-hours."]}}